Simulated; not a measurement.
{"formula": "Pd5CdAs", "space_group": "P4/mmm", "property": "Bader charges", "method": {"name": "r²SCAN, with Bader's analysis of the density", "program": "our DFT code", "known_error": "In our tests on over 100 crystals, our DFT code's and VASP's mean charges of an element differed by 0.01 e in the median, and by about 0.3 e at most, in perchlorates, where our DFT code's match a calculation with all the electrons."}, "notes": ["Sites are numbered by element in the order of the structure's list, and are given only where an element's atoms differ by 0.05 e or more.", "A Bader charge is not an oxidation state: in a salt it's usually smaller, and in an alloy it also counts how the atoms share the space.", "Our own script averages the atoms' charges, and gives any maximum of the density on a bond between two like atoms of a non-metal or metalloid to those atoms.", "Electrons between the atoms, as in an electride, count as an atom's unless the density has a maximum there."], "values": {"mean_charges_e": {"Pd": -0.15, "Cd": 0.54, "As": 0.22}, "charges_of_unlike_sites_e": {"Pd1": -0.24, "Pd2": -0.13}, "mean_basin_volumes_Å3": {"Pd": 16.8, "Cd": 14.9, "As": 14.0}}, "structure": {"cell": {"a": 4.005, "c": 7.043}, "sites": [["Pd", "1a", 0, 0, 0], ["Pd", "4i", 0, 0.5, 0.2896], ["Cd", "1c", 0.5, 0.5, 0], ["As", "1b", 0, 0, 0.5]], "relaxed_in": "r²SCAN", "starting_structure": "a calculated one from the Materials Project"}, "ground_state": {"method": "r²SCAN", "program": "our DFT code", "energy_above_hull_meV_per_atom": 0, "magnetic_order": "none"}, "run_times": {"this_property": ["Our DFT code, r²SCAN single point with Bader charges (7 atoms, 720 k-points): 18 s on 4 vCPUs (AMD EPYC)."]}}